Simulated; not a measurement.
{"formula": "CoSbO4", "space_group": "Cmmm", "property": "Mössbauer parameters", "of": {"nucleus": "121Sb"}, "method": {"name": "r²SCAN", "program": "dft", "known_error": "In our tests its isomer shifts missed 16 measured ones by 0.5 mm/s on average, and its quadrupole couplings missed 83 measured ones of various elements, three of them Sb's, by 10% in the median."}, "notes": ["The isomer shift is against InSb, from the density at the nucleus by a straight line that is fitted to the measured shifts of 16 sites. In our tests that line put InSb itself at +0.47 mm/s, and not at zero. How well it ranks similar crystals hasn't been tested.", "Spin–orbit coupling is left out, which can move the gradients at and beside Sb. In our tests it moved some heavy elements' by next to nothing, and Bi's in Bi₂Se₃ by over half.", "Where the asymmetry is near 1, the signs and Vzz's axis say little.", "The remaining notes are on the crystal's structure and ground state.", "In a compound of low-spin Fe, Co or Ni without moments, the gap in r²SCAN+U can be too wide as well as too narrow."], "caution": "The crystal's structure or ground state is in some doubt; see the notes after the results.", "structure": {"cell": {"a": 6.268, "b": 6.355, "c": 3.055}, "sites": [["Co", "2a", 0, 0, 0], ["Sb", "2c", 0.5, 0, 0.5], ["O", "4h", 0.1881, 0, 0.5], ["O", "4i", 0, 0.2995, 0]], "relaxed_in": "r²SCAN+U (U = 2.3 eV on Co)", "starting_structure": "a calculated one from the Open Quantum Materials Database"}, "values": {"sites": {"Sb": {"isomer_shift_mm_per_s": 7.91, "quadrupole_coupling_mm_per_s": 4.18, "Vzz_1e21_V_per_m2": -9.54, "asymmetry": 0.87, "Vzz_axis": "along a (towards a neighbouring O)"}}}, "ground_state": {"method": "r²SCAN+U", "program": "dft", "energy_above_hull_meV_per_atom": 66, "magnetic_order": "none"}, "notes_on_the_results": {"notes": ["The parameters are for atoms at rest. Velocities are for the γ ray of 37.13 keV. They are calculated without the U, on the structure that r²SCAN+U gave. The coupling is eQVzz, for the ground level's tabulated quadrupole moment Q of −543 mb (Stone, IAEA, INDC(NDS)-0833, 2021).", "By Löwdin's projections, Sb's valence shell holds 0.99 s and 1.74 p electrons, of which the p orbital along the axis of Vzz holds 0.60 electrons, and the two across it 0.57 each on average. These counts move charge from anions to cations, so they compare only between sites with like neighbours, and to about 0.03 electron. In our tests an imbalance of under 0.2 electron followed the gradient poorly. In a few test crystals an s electron was worth about −19 mm/s of shift, and a p electron +1.", "The remaining notes are on the crystal's structure and ground state.", "Another structure of this formula, one built by analogy with a form of RhSbO₄, in space group I4_1md, lies 36 meV per atom below the crystal."]}, "run_times": {"this_property": ["r²SCAN single point, 2 runs (6 atoms): 7 s (144 k-points) and 8 s (600 k-points) on 4 vCPUs (AMD EPYC).", "r²SCAN single point with electric field gradients (6 atoms, 600 k-points): 9 s on 4 vCPUs (AMD EPYC).", "r²SCAN single point (6 atoms, 600 k-points): 8 s on 4 vCPUs (AMD EPYC).", "Together these used 2.1 vCPU-minutes."]}}